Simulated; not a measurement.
{"formula": "La2BiCuS5", "space_group": "Pnma", "property": "surface energy and band edges", "of": {"face": "(0 0 1)", "termination": "Cu, with S at 0.49 Å beneath it as cut"}, "method": {"name": "r²SCAN on a slab, with HSE06 for the band edges that are marked so", "program": "dft", "known_error": "In our tests on ten faces, ionisation energies were on average 0.4 eV off in HSE06 and 0.8 in r²SCAN, and up to 1.1 and 1.7 too low (MgO), and seven faces' affinities 0.3 and 0.4 eV off on average, and up to 0.9 and 1.2; the surface energy is untested."}, "notes": ["The band edges are the crystal's own, and leave out the face's states in the gap.", "The cut parts a slightly buckled plane of atoms, and a face that ends in the whole plane can have very different values.", "The cut breaks 8.3 Cu–S (2.27 to 2.49 Å) and 8.3 La–S (2.98 Å) bonds per nm², for the two new faces together.", "The slab is bare and stoichiometric. A learned potential (PET-OMat) chose its cut and starting positions, from which r²SCAN relaxed it, with its middle held. A reconstruction may have been missed.", "The remaining notes are on the crystal's structure and ground state.", "r²SCAN puts Cu's and Ag's filled d levels too high, so such a compound's gap is typically 0.6 to 1.1 eV too narrow, and can close."], "caution": "Some of these results are doubtful; see the notes after them.", "structure": {"cell": {"a": 12.06, "b": 3.998, "c": 17.075}, "sites": [["La", "4c", 0.0352, 0.25, 0.1733], ["La", "4c", 0.3741, 0.25, 0.0971], ["Bi", "4c", 0.2996, 0.25, 0.8629], ["Cu", "4c", 0.4099, 0.25, 0.4972], ["S", "4c", 0.0102, 0.25, 0.7017], ["S", "4c", 0.0854, 0.25, 0.9262], ["S", "4c", 0.106, 0.25, 0.4687], ["S", "4c", 0.2624, 0.25, 0.2655], ["S", "4c", 0.3087, 0.25, 0.6095]], "relaxed_in": "r²SCAN", "starting_structure": "a calculated one from the Materials Project", "slab": {"atoms": 72, "thickness_A": 34.1, "surface_cell": {"a": 4.0, "b": 12.06, "gamma": 90.0}}}, "values": {"surface_energy_J_per_m2": 0.68, "ionisation_energy_eV": 5.14, "electron_affinity_eV": 3.89, "ionisation_energy_hse06_eV": 5.51, "electron_affinity_hse06_eV": 3.81, "gap_at_face_eV": 1.13, "empty_surface_states_below_conduction_bottom_eV": 0.12, "tensile_surface_stress_averaged_over_directions_N_per_m": 0.8, "outer_atoms_move_out_from_slab_middle_A": {"Cu": -0.7}}, "ground_state": {"method": "r²SCAN", "program": "dft", "energy_above_hull_meV_per_atom": 0, "magnetic_order": "none"}, "notes_on_the_results": {"notes": ["Relaxing forms new Cu–S bonds of 2.40 Å in place of severed ones.", "It moves Cu atoms by up to 1.4 Å, so the values are of a face that has rearranged, and may no longer end as it was cut.", "The values leave out spin–orbit coupling, which takes the crystal's gap from 1.25 to 1.16 eV, and can move both band edges.", "Another cut of this face, which the learned potential puts about as low or lower, wasn't calculated to the end or failed a check."]}, "run_times": {"this_property": ["The learned potential PET-OMat, first guess at the structure, which DFT may not use (36 atoms): 12 s on 4 vCPUs (AMD EPYC).", "The learned potential PET-OMat, screening and relaxations of candidate slabs, 3 runs (at most 128 atoms): from 2.3 min (1 face) to 7.7 min (13 faces) on 16 vCPUs (AMD EPYC), summing to 12 min.", "r²SCAN relaxation in a fixed cell, 10 runs (cell with vacuum): from 27 s (36 atoms, 10 k-points, 6 steps) to 4.3 min (108 atoms, 12 k-points, 9 steps) on 16 vCPUs (AMD EPYC), summing to 16 min.", "r²SCAN single point, 13 runs: from 16 s (36 atoms, 12 k-points, cell with vacuum) to 3.0 min (108 atoms, 16 k-points, cell with vacuum) on 16 vCPUs (AMD EPYC), summing to 11 min.", "r²SCAN single point, 5 runs (36 atoms): from 18 s (4 k-points, cell with vacuum) to 73 s (12 k-points, cell with vacuum) on 4 vCPUs (AMD EPYC), summing to 3.7 min.", "r²SCAN single point with band energies, 6 runs: from 12 s (36 atoms, 24 k-points, bands at 1 k-point) to 4.5 min (108 atoms, 16 k-points, bands at 15 k-points, cell with vacuum) on 16 vCPUs (AMD EPYC), summing to 15 min.", "r²SCAN single point with band energies (36 atoms, 10 k-points, bands at 1 k-point): 28 s on 4 vCPUs (AMD EPYC).", "HSE06 single point (36 atoms, 10 k-points): 20 s on 32 vCPUs (AMD EPYC).", "HSE06 single point, 4 runs (cell with vacuum): from 46 s (36 atoms, 4 k-points) to 3.7 min (72 atoms, 4 k-points) on 16 vCPUs (AMD EPYC), summing to 9.1 min.", "Together these used 17 vCPU-hours.", "These runs were for 5 cuts of its faces together."]}}